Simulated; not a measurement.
{"formula": "BiCoSbO6", "space_group": "P4_2nm", "property": "phonon spectrum", "method": {"name": "harmonic phonons by finite displacements in r²SCAN+U", "program": "The DFT code for the forces and phonopy 4.13 for the interpolation, with our own scripts for the force constants and sums", "known_error": "In our tests on crystals that r²SCAN makes magnetic metals, the highest optical frequency at Γ, without any longitudinal shift, was typically 4% from the measured one and at worst 19% (12 crystals), but it gave a stable ferromagnet (hcp Co) a large imaginary mode in two programs."}, "notes": ["The force constants are from frozen waves at 8 distinct wavevectors, on a superlattice that is at least 9 Å across.", "Its magnetic state has less symmetry than its space group, as has any distortion that comes with it, which can split modes, and where it makes two kinds of one named point, the softer is listed.", "The electrons are smeared by 0.15 eV, which weakens any anomaly that comes from the Fermi surface.", "On a superlattice under 10 Å across the displacements may be off by 5% or more, since it has few of the long waves on which they rest.", "The sums over the modes are given whether or not the crystal survives to each temperature, and leave out anharmonicity, thermal expansion, the electrons' part and the spins' part.", "The k-points can move a metal's low modes far: in our tests a denser mesh raised one by half in one metal, and made a large imaginary one real in another.", "An instability that the Fermi surface causes between the calculated wavevectors could be missed, as could a weak one to a uniform strain.", "The Debye temperature is that of a Debye spectrum with the same mean frequency, and can lie far from the usual one, which rests on the sound waves.", "The dispersion's lines are in the reciprocal axes of the conventional cell, and run from Γ up to the wave that doubles the primitive cell. A point with * is interpolated, which is least sure for the lowest branches, and can make a real mode imaginary. On a superlattice under 10 Å across, a low mode with * can be off by half or more, as one was in our test of HfVGe. The moments make some equivalent directions unlike. Each line is only one of those, and its indices don't say which.", "The vibrations are calculated without spin–orbit coupling, which can shift them with such heavy atoms.", "The remaining notes are on the crystal's structure and ground state.", "r²SCAN+U can choose the wrong magnetic order, or give one to a crystal that really has none."], "caution": "Some of these results are doubtful; see the notes after them.", "structure": {"cell": {"a": 4.753, "c": 9.578}, "sites": [["Bi", "2a", 0, 0, 0], ["Co", "2a", 0, 0, 0.3316], ["Sb", "2a", 0, 0, 0.6655], ["O", "4c", 0.1871, 0.1871, 0.5051], ["O", "4c", 0.1942, 0.1942, 0.8245], ["O", "4c", 0.2027, 0.2027, 0.1675]], "relaxed_in": "r²SCAN+U (U = 2.3 eV on Co)", "starting_structure": "a calculated one from the Alexandria database"}, "values": {"has_imaginary_modes": false, "highest_frequency_cm-1": 730, "optical_frequencies_at_gamma_cm-1": [79, 79, 97, 129, 129, 142, 161, 171, 171, 200, 201, 215, 224, 228, 228, 235, 235, 243, 246, 246, 249, 277, 277, 280, 285, 334, 354, 418, 418, 430, 462, 462, 472, 476, 498, 498, 525, 533, 533, 553, 575, 584, 584, 596, 596, 597, 615, 653, 653, 719, 728], "frequencies_at_zone_boundary_cm-1": {"Z": [51, 51, 54, 54, 114, 114, 125, 125, 131, 131, 170, 170, 202, 202, 202, 202, 228, 228, 237, 237, 247, 247, 258, 258, 272, 272, 282, 282, 346, 346, 422, 422, 461, 461, 470, 470, 499, 499, 515, 515, 533, 533, 568, 568, 582, 582, 598, 598, 608, 608, 654, 654, 725, 725], "M": [72, 72, 87, 87, 111, 111, 131, 131, 153, 153, 197, 197, 207, 207, 210, 210, 229, 229, 236, 236, 252, 252, 253, 253, 274, 274, 285, 285, 331, 331, 422, 422, 445, 445, 470, 470, 472, 472, 507, 507, 515, 515, 540, 540, 586, 586, 598, 598, 632, 632, 683, 683, 728, 728], "A": [72, 72, 87, 87, 119, 119, 138, 139, 168, 168, 197, 197, 200, 201, 204, 204, 209, 210, 228, 231, 247, 247, 250, 254, 291, 291, 296, 296, 319, 319, 428, 428, 441, 449, 463, 471, 471, 478, 507, 507, 512, 517, 540, 540, 583, 583, 600, 600, 631, 634, 682, 683, 725, 729], "X": [94, 94, 112, 112, 131, 131, 144, 144, 152, 152, 160, 160, 185, 185, 192, 192, 226, 226, 233, 233, 256, 256, 264, 264, 278, 278, 300, 300, 331, 331, 415, 415, 454, 454, 456, 456, 474, 474, 489, 489, 519, 519, 550, 550, 591, 591, 597, 597, 653, 653, 678, 678, 720, 720], "R": [99, 99, 113, 113, 135, 135, 141, 141, 152, 152, 173, 173, 183, 183, 197, 197, 218, 218, 234, 234, 239, 239, 248, 248, 295, 295, 309, 309, 322, 322, 421, 421, 454, 454, 455, 455, 476, 476, 492, 492, 517, 517, 546, 546, 589, 589, 600, 600, 653, 653, 678, 678, 719, 719]}, "dispersion_cm-1": {"(ζ, 0, 0)": {"ζ = 0": [0, 0, 0, 79, 79, 97, 129, 129, 142, 161, 171, 171, 200, 201, 215, 224, 228, 228, 235, 235, 243, 246, 246, 249, 277, 277, 280, 285, 334, 354, 418, 418, 430, 462, 462, 472, 476, 498, 498, 525, 533, 533, 553, 575, 584, 584, 596, 596, 597, 615, 653, 653, 719, 728], "ζ = 1/4*": [52, 75, 89, 95, 99, 121, 126, 139, 141, 158, 163, 171, 182, 196, 210, 218, 225, 227, 238, 239, 246, 251, 256, 258, 274, 276, 285, 294, 325, 351, 415, 417, 441, 456, 458, 467, 472, 490, 504, 505, 518, 536, 539, 554, 586, 590, 595, 598, 636, 645, 655, 660, 719, 730], "ζ = 1/2": [94, 94, 112, 112, 131, 131, 144, 144, 152, 152, 160, 160, 185, 185, 192, 192, 226, 226, 233, 233, 256, 256, 264, 264, 278, 278, 300, 300, 331, 331, 415, 415, 454, 454, 456, 456, 474, 474, 489, 489, 519, 519, 550, 550, 591, 591, 597, 597, 653, 653, 678, 678, 720, 720]}, "(ζ, ζ, 0)": {"ζ = 0": [0, 0, 0, 79, 79, 97, 129, 129, 142, 161, 171, 171, 200, 201, 215, 224, 228, 228, 235, 235, 243, 246, 246, 249, 277, 277, 280, 285, 334, 354, 418, 418, 430, 462, 462, 472, 476, 498, 498, 525, 533, 533, 553, 575, 584, 584, 596, 596, 597, 615, 653, 653, 719, 728], "ζ = 1/4*": [54, 71, 86, 112, 120, 129, 130, 151, 153, 156, 157, 168, 186, 186, 207, 220, 229, 230, 238, 239, 242, 254, 263, 263, 266, 274, 285, 300, 315, 353, 413, 420, 443, 446, 463, 468, 473, 487, 499, 504, 509, 535, 538, 554, 585, 589, 594, 598, 631, 648, 667, 672, 720, 730], "ζ = 1/2": [72, 72, 87, 87, 111, 111, 131, 131, 153, 153, 197, 197, 207, 207, 210, 210, 229, 229, 236, 236, 252, 252, 253, 253, 274, 274, 285, 285, 331, 331, 422, 422, 445, 445, 470, 470, 472, 472, 507, 507, 515, 515, 540, 540, 586, 586, 598, 598, 632, 632, 683, 683, 728, 728]}, "(0, 0, ζ)": {"ζ = 0": [0, 0, 0, 79, 79, 97, 129, 129, 142, 161, 171, 171, 200, 201, 215, 224, 228, 228, 235, 235, 243, 246, 246, 249, 277, 277, 280, 285, 334, 354, 418, 418, 430, 462, 462, 472, 476, 498, 498, 525, 533, 533, 553, 575, 584, 584, 596, 596, 597, 615, 653, 653, 719, 728], "ζ = 1/4*": [28, 28, 59, 72, 72, 105, 130, 130, 144, 148, 171, 171, 195, 201, 202, 228, 228, 228, 236, 236, 236, 247, 247, 267, 275, 275, 277, 284, 339, 352, 420, 420, 459, 462, 462, 471, 481, 499, 499, 524, 533, 533, 558, 575, 583, 583, 597, 597, 600, 614, 653, 655, 721, 728], "ζ = 1/2": [51, 51, 54, 54, 114, 114, 125, 125, 131, 131, 170, 170, 202, 202, 202, 202, 228, 228, 237, 237, 247, 247, 258, 258, 272, 272, 282, 282, 346, 346, 422, 422, 461, 461, 470, 470, 499, 499, 515, 515, 533, 533, 568, 568, 582, 582, 598, 598, 608, 608, 654, 654, 725, 725]}}, "density_of_states": {"bin_width_cm-1": 40, "percent_of_modes": [0, 2, 6, 9, 8, 11, 10, 6, 3, 0, 4, 10, 7, 5, 7, 2, 5, 1, 3]}, "mean_frequency_cm-1": 356, "mean_frequency_by_element_cm-1": {"Bi": 156, "Co": 213, "Sb": 230, "O": 435}, "debye_temperature_of_the_mean_frequency_K": 684, "widest_gap_cm-1": 58, "branch_groups": [{"branches": 30, "range_cm-1": [0, 355], "kinetic_energy_percent": {"O": 44, "Co": 19, "Bi": 19, "Sb": 18}}, {"branches": 14, "range_cm-1": [413, 576], "kinetic_energy_percent": {"O": 94}}, {"branches": 8, "range_cm-1": [582, 683], "kinetic_energy_percent": {"O": 96}}, {"branches": 2, "range_cm-1": [718, 730], "kinetic_energy_percent": {"O": 98}}], "zero_point_energy_meV_per_atom": 66.3, "vibrational_free_energy_meV_per_atom": {"50 K": 66, "100 K": 65, "200 K": 56, "298 K": 40, "600 K": -46, "1000 K": -215}, "vibrational_entropy_J_per_K_mol_atoms": {"50 K": 1.1, "100 K": 4.5, "200 K": 12.3, "298 K": 19.2, "600 K": 34.2, "1000 K": 46.3}, "isochoric_heat_capacity_J_per_K_mol_atoms": {"50 K": 2.6, "100 K": 7.8, "200 K": 15.1, "298 K": 19.1, "600 K": 23.1, "1000 K": 24.3}, "isochoric_specific_heat_at_298_K_J_per_g_K": 0.354, "mean_on_site_force_constant_N_per_m": {"Bi": 428, "Co": 178, "Sb": 502, "O": 207}, "rms_displacement_along_one_axis_at_298_K_Å": {"Bi": 0.057, "Co": 0.068, "Sb": 0.055, "O": 0.081}, "rms_displacement_along_one_axis_at_0_K_Å": {"Bi": 0.026, "Co": 0.039, "Sb": 0.029, "O": 0.056}, "rms_displacement_by_axis_at_298_K_Å": {"Bi": {"c": 0.051, "perpendicular to c": 0.06}, "Co": {"c": 0.057, "perpendicular to c": 0.073}, "Sb": {"c": 0.05, "perpendicular to c": 0.058}, "O": {"c": 0.067, "perpendicular to c": 0.088}}}, "ground_state": {"method": "r²SCAN+U", "program": "dft", "energy_above_hull_meV_per_atom": 55, "magnetic_order": "antiferromagnetic"}, "notes_on_the_results": {"notes": ["The zone's boundary is listed only where a wave doubles the cell. The softest mode there has 54% of its kinetic energy on Bi, 23% on Sb and 14% on O, and moves the atoms mostly perpendicular to c. Bi moves furthest.", "It's calculated as a metal, without LO–TO splitting, so if the real crystal has a gap, the top of each band of modes may be too low.", "The forces are those of its calculated antiferromagnetic order at 0 K.", "The remaining notes are on the crystal's structure and ground state.", "The crystal comes out as a metal with its U, which suits insulators: a U favours moments, and an order of charges or orbitals that would open a gap can be missed."]}, "run_times": {"this_property": ["r²SCAN+U single point, 245 runs (spin-polarised): from 48 s (36 atoms, 96 k-points) to 8.2 min (72 atoms, 48 k-points) on 16 vCPUs, summing to 10 h.", "phonopy, phonon spectrum and thermal properties from given force constants (18 atoms): 2 s on 4 vCPUs (AMD EPYC).", "phonopy, phonon density of states from given force constants (18 atoms): 2 s on 4 vCPUs (AMD EPYC).", "phonopy, phonon dispersion from given force constants (18 atoms): 2 s on 4 vCPUs (AMD EPYC).", "Together these used 166 vCPU-hours."]}}